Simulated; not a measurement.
{"formula": "SmRhSi3", "space_group": "I4mm", "property": "surface energy and work function", "of": {"face": "(0 0 1)", "terminations": ["Sm, with Si at 0.83 Å beneath it as cut", "Rh, with 2 Si at 1.07 Å beneath it as cut"]}, "method": {"name": "r²SCAN on a slab", "program": "our DFT code", "known_error": "In our r²SCAN tests, work functions were 0.2 eV too low on average and up to 0.7 (37 faces of 16 crystals), and five elements' mean surface energies within 21% of measurement; compounds' are untested."}, "notes": ["The surface stress is rough: in our test on one face of a metal, it went from 0.8 to 1.9 N/m with the mesh and the thickness.", "The cut breaks 22.7 Sm–Rh (3.33 Å), 22.7 Sm–Si (3.33 Å) and 5.7 Rh–Si (2.34 Å) bonds per nm², for the two new faces together.", "The slab's two sides differ, so its energy and stress are their means, and any pair of numbers is in the order of the terminations.", "The slab is bare and stoichiometric. A learned potential (PET-OMat) chose its cut and starting positions, from which r²SCAN relaxed it, with its middle held. A reconstruction may have been missed, and no other thickness was tried.", "The remaining notes are on the crystal's structure and ground state.", "Sm is calculated as trivalent, with its 4f electrons held in the core, so their moment and levels are left out. Its PAW file is pslibrary's, regenerated with an added f projector that was set by agreement with VASP."], "structure": {"cell": {"a": 4.197, "c": 9.775}, "sites": [["Sm", "2a", 0, 0, 0], ["Rh", "2a", 0, 0, 0.3454], ["Si", "2a", 0, 0, 0.5849], ["Si", "4b", 0, 0.5, 0.2357]], "relaxed_in": "r²SCAN", "starting_structure": "a calculated one from the Materials Project", "slab": {"atoms": 15, "thickness_A": 14.7, "surface_cell": {"a": 4.2, "b": 4.2, "gamma": 90.0}}}, "values": {"mean_surface_energy_J_per_m2": 1.75, "work_function_eV": [2.77, 4.47], "mean_tensile_surface_stress_averaged_over_directions_N_per_m": 0.9, "outer_atoms_move_out_from_slab_middle_A": [{"Sm": -0.19}, {"Rh": -0.06}]}, "ground_state": {"method": "r²SCAN", "program": "our DFT code", "energy_above_hull_meV_per_atom": 0, "magnetic_order_without_4f_moments": "none"}, "run_times": {"this_property": ["The learned potential PET-OMat, first guess at the structure, which DFT may not use (5 atoms): 9 s on 4 vCPUs (AMD EPYC).", "The learned potential PET-OMat, screening and relaxations of candidate slabs, 3 runs (at most 112 atoms): from 37 s (1 face) to 3.8 min (12 faces) on 16 vCPUs (AMD EPYC), summing to 5.3 min.", "Our DFT code, r²SCAN relaxation in a fixed cell, 4 runs (cell with vacuum): from 10 s (15 atoms, 81 k-points, 5 steps) to 74 s (40 atoms, 35 k-points, 5 steps) on 16 vCPUs, summing to 2.3 min.", "Our DFT code, r²SCAN single point, 5 runs: from 24 s (30 atoms, 78 k-points, cell with vacuum) to 88 s (40 atoms, 70 k-points, cell with vacuum) on 16 vCPUs, summing to 3.3 min.", "Our DFT code, r²SCAN single point, 3 runs: from 66 s (15 atoms, 169 k-points, cell with vacuum) to 1.7 min (5 atoms, 2,873 k-points) on 4 vCPUs (Intel Xeon), summing to 4.3 min.", "Together these used 3.2 vCPU-hours.", "These runs were for 4 cuts of its faces together."]}}